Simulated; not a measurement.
{"formula": "Ca5Ga2As6", "space_group": "Pbam", "property": "dielectric response", "method": {"name": "r²SCAN perturbation theory, at 0 K", "program": "dft", "known_error": "In our tests against measurements, in r²SCAN, electronic permittivities of main-group and closed-shell compounds were typically 4% too high (65 crystals), and static ones under 20 were 4% off (85, mostly measured at room temperature)."}, "notes": ["In our tests on crystals that have gaps under 1.5 eV and no Pb or Bi, the electronic permittivity was up to 40% off.", "The indices and the reflectance, at normal incidence, hold well below the gap and above the vibrations, and the polarisability is by Clausius and Mossotti's relation. A single permittivity is a mean over directions, and the single index and the reflectance follow from the mean electronic permittivity. The principal indices are listed lowest first, and the birefringence is their spread.", "Tensors have x along a and y in the plane of a and b, and a Born tensor is that of the atom at its site's listed position, with a row for each direction of the field. An element's sites are numbered in the structure's order.", "The listed frequencies are harmonic, at Γ and transverse, with each degenerate set given once. Stability away from Γ wasn't calculated."], "caution": "Some of these results are doubtful; see the notes after them.", "values": {"static_permittivity": 17.9, "electronic_permittivity": 10.5, "ionic_permittivity": 7.48, "refractive_index": 3.23, "principal_refractive_indices": [3.11, 3.25, 3.34], "birefringence": 0.23, "reflectance_below_the_gap": 0.278, "electronic_polarisability_Å3_per_formula_unit": 56.3, "static_permittivity_tensor": [[17.3, 0, 0], [0, 20.2, 0], [0, 0, 16.3]], "electronic_permittivity_tensor": [[9.67, 0, 0], [0, 11.2, 0], [0, 0, 10.6]], "born_charges_e": [{"site": "Ca1", "mean": 2.69, "tensor": [[2.85, 0.68, 0], [-0.04, 3.14, 0], [0, 0, 2.07]]}, {"site": "Ca2", "mean": 2.17, "tensor": [[2.47, -0.72, 0], [-1.17, 1.99, 0], [0, 0, 2.05]]}, {"site": "Ca3", "mean": 2.35, "tensor": [[2.24, 0.08, 0], [-0.07, 2.36, 0], [0, 0, 2.44]]}, {"site": "Ga", "mean": 2.09, "tensor": [[2.18, -0.08, 0], [0.3, 1.66, 0], [0, 0, 2.44]]}, {"site": "As1", "mean": -2.65, "tensor": [[-2.67, -0.08, 0], [-0.23, -2.55, 0], [0, 0, -2.72]]}, {"site": "As2", "mean": -2.15, "tensor": [[-2.29, -0.42, 0], [-0.37, -2.0, 0], [0, 0, -2.15]]}, {"site": "As3", "mean": -3.16, "tensor": [[-3.35, -0.42, 0], [-0.05, -3.05, 0], [0, 0, -3.09]]}], "infrared_active_frequencies_cm-1": [70, 72, 82, 87, 97, 97, 105, 116, 118, 122, 125, 140, 145, 147, 152, 153, 154, 162, 172, 180, 182, 190, 193, 208, 215, 215, 223, 223, 237, 244, 257, 267], "permittivity_that_each_adds": [0.05, 0.02, 0.0, 0.0, 0.34, 0.02, 0.03, 0.1, 0.02, 0.65, 0.0, 0.07, 0.0, 0.54, 0.02, 0.68, 0.11, 0.0, 0.18, 0.61, 0.81, 1.53, 0.79, 0.02, 0.34, 0.01, 0.18, 0.11, 0.15, 0.05, 0.0, 0.03], "other_optical_frequencies_cm-1": [55, 58, 61, 64, 76, 77, 77, 78, 86, 91, 98, 103, 107, 112, 118, 123, 124, 130, 130, 144, 152, 160, 162, 170, 173, 178, 179, 180, 183, 183, 189, 196, 201, 214, 215, 217, 220, 220, 238, 246, 247, 256, 272], "highest_polar_longitudinal_frequency_cm-1": 269}, "structure": {"cell": {"a": 11.38, "b": 13.171, "c": 4.144}, "sites": [["Ca", "2a", 0, 0, 0], ["Ca", "4g", 0.0888, 0.2518, 0], ["Ca", "4g", 0.175, 0.5145, 0], ["Ga", "4h", 0.1723, 0.7121, 0.5], ["As", "4g", 0.1613, 0.8185, 0], ["As", "4h", 0.019, 0.407, 0.5], ["As", "4h", 0.1561, 0.0976, 0.5]], "relaxed_in": "r²SCAN", "starting_structure": "a measured one from the Crystallography Open Database"}, "ground_state": {"method": "r²SCAN", "program": "dft", "energy_above_hull_meV_per_atom": 0, "magnetic_order": "none"}, "notes_on_the_results": {"notes": ["The k-mesh may be coarse for the vibrations. It wasn't refined further, since a small error in their forces would change the static permittivity by under 4%.", "The least direct gap is only 0.39 eV in r²SCAN, whose gaps are usually too narrow, so the electronic permittivity and the figures that grow with it may be too large. In our tests r²SCAN's ε∞ was 7% above measurement in GaAs, but 29% in Cu₂O, whose band edge has d states.", "Of the 7.48 that the ions add to the mean permittivity, 1.53 comes from the vibration at 190 cm⁻¹ (kinetic energy 61% Ca and 39% As), 0.81 from that at 182 cm⁻¹ (74% Ca and 22% As) and 0.79 from that at 193 cm⁻¹ (73% Ca and 26% As). The lowest vibration that adds 0.1 or more is at 97 cm⁻¹ (41% As, 32% Ga and 26% Ca), and adds 0.34. The polar vibrations' mean frequency, weighted by what each adds and taken over inverse squares, is 160 cm⁻¹. That leaves out those under 97 cm⁻¹, which together add only 0.08.", "The lowest optical vibration's kinetic energy is 66% As, 20% Ca and 14% Ga, and the highest one's 42% As, 35% Ga and 23% Ca.", "The structure's symmetry forbids piezoelectricity.", "The remaining notes are on the crystal's structure and ground state.", "In r²SCAN, a gap as narrow as this crystal's is often half the real one, or less."]}, "run_times": {"this_property": ["r²SCAN DFPT Γ-point phonons, permittivity and Born charges with their ground state (26 atoms, 72 k-points, further k-points of its own for the field's response): 5.8 min on 16 vCPUs (AMD EPYC)."]}}